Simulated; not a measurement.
{"formula": "CaCoSnO4", "space_group": "Imma", "property": "electric field gradients and quadrupole couplings", "method": {"name": "r²SCAN+U (U = 2.3 eV on Co)", "program": "dft", "known_error": "In our tests on 74 crystals, none a known magnet or with a U, 83 quadrupole couplings lay typically 10% from the measured ones, but small ones can be far off, and in four salts with nearly degenerate d orbitals Fe's Mössbauer splittings were mostly 1.6 to 3 times too large."}, "notes": ["The gradients are for atoms at rest. Vzz is the tensor's principal value of largest size. A coupling is the size of eQVzz/h, for the isotope's tabulated quadrupole moment Q (Stone, IAEA, INDC(NDS)-0833, 2021). A site's number counts its element's sites in the structure's order.", "Spin–orbit coupling is left out, which can move the gradients at and beside Sn. In our tests it moved some heavy elements' by next to nothing, and Bi's in Bi₂Se₃ by over half.", "The gradients are those of the magnetic state, whose order, uneven filling of the orbitals or slight distortion can give a site a gradient or an asymmetry that the structure's symmetry forbids. Where it makes a site's atoms differ, the largest is given. An NQR line leaves out the hyperfine field of that order, which would split it.", "The remaining notes are on the crystal's structure and ground state.", "In our tests on oxides, the gap in r²SCAN with a U missed measured ones by 0.5 eV on average, and was about as often too wide as too narrow.", "r²SCAN+U can choose the wrong magnetic order, or give one to a crystal that really has none."], "caution": "Some of these results are doubtful; see the notes after them.", "structure": {"cell": {"a": 6.32, "b": 6.333, "c": 9.224}, "sites": [["Ca", "4e", 0, 0.25, 0.6359], ["Co", "4c", 0.25, 0.25, 0.25], ["Sn", "4a", 0, 0, 0], ["O", "8h", 0, 0.0285, 0.2211], ["O", "8i", 0.2182, 0.25, 0.0076]], "relaxed_in": "r²SCAN+U (U = 2.3 eV on Co)", "starting_structure": "a calculated one from the Alexandria database"}, "values": {"sites": {"Ca": {"Vzz_1e21_V_per_m2": -1.04, "asymmetry": 0.25, "isotope": "43Ca", "quadrupole_coupling_size_MHz": 1.02, "highest_NQR_line_MHz": 0.218}, "Co": {"Vzz_1e21_V_per_m2": -10.3, "asymmetry": 0.41, "Vzz_axis": "at 64° to its shortest bond (to O)", "isotope": "59Co", "quadrupole_coupling_size_MHz": 105, "highest_NQR_line_MHz": 22.0}, "Sn": {"Vzz_1e21_V_per_m2": -10.0, "asymmetry": 0.77}, "O1": {"Vzz_1e21_V_per_m2": 5.13, "asymmetry": 0.93, "isotope": "17O", "quadrupole_coupling_size_MHz": 3.18, "highest_NQR_line_MHz": 0.85}, "O2": {"Vzz_1e21_V_per_m2": -5.09, "asymmetry": 0.82, "isotope": "17O", "quadrupole_coupling_size_MHz": 3.15, "highest_NQR_line_MHz": 0.858}}}, "ground_state": {"method": "r²SCAN+U", "program": "dft", "energy_above_hull_meV_per_atom": 57, "magnetic_order": "antiferromagnetic"}, "notes_on_the_results": {"notes": ["By Löwdin's projections, Co's d orbitals hold 7.23 electrons, and dxy + dx²−y² − (dxz + dyz)/2 − dz² is −0.39, with z along the axis of Vzz. These counts move charge from anions to cations, so they compare only between sites with like neighbours, and to about 0.03 electron. A positive imbalance makes Vzz more positive, but uneven p orbitals, which aren't counted, often outweigh it.", "Where the asymmetry is near 1, Vzz's sign and axis say little.", "The remaining notes are on the crystal's structure and ground state.", "The electrons with a U may settle in several states, and this is the lowest that a search found in this cell."]}, "run_times": {"this_property": ["r²SCAN+U single point with electric field gradients (28 atoms, 100 k-points, spin-polarised): 28 s on 16 vCPUs (AMD EPYC).", "r²SCAN+U single point (28 atoms, 100 k-points, spin-polarised): 32 s on 16 vCPUs (AMD EPYC).", "Together these used 16 vCPU-minutes."]}}